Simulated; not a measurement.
{"formula": "V5SiC2", "space_group": "I4/mcm", "property": "electric field gradients and quadrupole couplings", "method": {"name": "r²SCAN", "program": "dft", "known_error": "In our tests on 74 crystals, 83 quadrupole couplings of various elements lay typically 10% from the measured ones, and within 25% four times in five, though small ones can be far off."}, "notes": ["The gradients are for atoms at rest. Vzz is the tensor's principal value of largest size. A coupling is the size of eQVzz/h, for the isotope's tabulated quadrupole moment Q (Stone, IAEA, INDC(NDS)-0833, 2021). A site's number counts its element's sites in the structure's order."], "caution": "Some of these results are doubtful; see the notes after them.", "structure": {"cell": {"a": 5.7, "c": 10.436}, "sites": [["V", "4c", 0, 0, 0], ["V", "16l", 0.1565, 0.6565, 0.1333], ["Si", "4a", 0, 0, 0.25], ["C", "8h", 0.3537, 0.8537, 0]], "relaxed_in": "r²SCAN", "starting_structure": "a calculated one from the Open Quantum Materials Database"}, "values": {"sites": {"V1": {"Vzz_1e21_V_per_m2": -1.21, "asymmetry": 0.0, "Vzz_axis": "along c", "isotope": "51V", "quadrupole_coupling_size_MHz": 1.52, "highest_NQR_line_MHz": 0.325}, "V2": {"Vzz_1e21_V_per_m2": -1.47, "asymmetry": 0.58, "Vzz_axis": "towards a neighbouring C", "isotope": "51V", "quadrupole_coupling_size_MHz": 1.85, "highest_NQR_line_MHz": 0.383}, "Si": {"Vzz_1e21_V_per_m2": 0.7, "asymmetry": 0.0}, "C": {"Vzz_1e21_V_per_m2": 0.82, "asymmetry": 0.17}}}, "ground_state": {"method": "r²SCAN", "program": "dft", "energy_above_hull_meV_per_atom": 16, "magnetic_order": "none"}, "notes_on_the_results": {"notes": ["By Löwdin's projections, V1's d orbitals hold 3.98 electrons, and dxy + dx²−y² − (dxz + dyz)/2 − dz² is −0.17, with z along the axis of Vzz; V2's d orbitals hold 3.97 electrons, and dxy + dx²−y² − (dxz + dyz)/2 − dz² is −0.05, with z along the axis of Vzz. These counts move charge from anions to cations, so they compare only between sites with like neighbours, and to about 0.03 electron. A positive imbalance makes Vzz more positive, but uneven p orbitals, which aren't counted, often outweigh it.", "At Si and C, a coarser mesh of k-points may change the gradient by up to a quarter, or by 0.04 × 10²¹ V/m² where it is small."]}, "run_times": {"this_property": ["r²SCAN single point with electric field gradients (16 atoms, 1,152 k-points): 9 s on 16 vCPUs (AMD EPYC).", "r²SCAN single point with electric field gradients (16 atoms, 600 k-points): 20 s on 4 vCPUs (AMD EPYC).", "r²SCAN single point (16 atoms, 600 k-points): 23 s on 4 vCPUs (AMD EPYC).", "Together these used 5.3 vCPU-minutes."]}}